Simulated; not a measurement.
{"film": "amorphous In–Ga oxide (In:Ga = 1:5)", "defect": "one added H", "method": "Plane-wave PAW DFT in VASP 6.6.1, with the potentials In_d, Ga_d_GW, Zn, O and H, at 450 eV, in a periodic amorphous cell of about 72 metal atoms, made self-consistent at the one k-point (¼, ¼, ¼). Each run begins with a rough one in PBEsol, which in a charged cell gives a BRMIX warning, as it starts from neutral atoms. Every run is a single point at a structure that r²SCAN relaxed in our DFT code, in a cell that a learned potential had quenched. A defect's structure is a minimum from a search about one site. It needn't be the lowest there, nor its charge the stable one. The cell has one defect for about 100 O, and a uniform background cancels any charge. Its O are matched to the perfect film's by the least movement, which also names any vacant site, and a distance from the defect is from the nearest of that site and its H. r²SCAN and LAK are meta-GGAs, and HSE06 is a screened hybrid. A quadrupole coupling, as NMR sees it, is C_Q = eQV_zz/h, where V_zz is the largest principal value in size of the electric field gradient at the nucleus, with the atoms at rest and no spin. η is that tensor's asymmetry, from 0 to 1, and near 1 the sign of C_Q means little. Q is 2.85783 for ²H, −25.58 for ¹⁷O, 772 for ¹¹⁵In, 107 for ⁷¹Ga and 122 for ⁶⁷Zn, in mb (Pyykkö, Mol. Phys. 116, 1328, 2018), the last good to 8%. The cores are frozen, so their polarisation is left out. The atoms described are any H, any hydroxyl's O, the nearest metal to any H on metal and, where electrons are trapped, the nearby metal or pair of metals whose spheres gain most s electrons in r²SCAN. Beside an H, those must also match the metals that hold the electrons in our DFT code. If that leaves no O or no metal, the most changed one is added, which is that within 4 Å whose 1s level the defect moves most, up or down. In, Ga and Zn count as bonded to O within 2.65, 2.35 and 2.5 Å, and to H within 2.45, 2.2 and 2.25, and H to O within 1.3.", "film's_making": "The film is modelled by 8 cubic, periodic and stoichiometric cells of 180 atoms, with no surface and no hydrogen of their own. A learned potential cooled each from a melt, at 10 K/ps from 1,900 to 700 K, at no pressure. r²SCAN relaxed the cells to zero pressure, though a cube keeps a shear stress of about 1 GPa, and aged them: it put a vacancy (neutral, and +2) or a proton at each O, or a hydride beside each metal atom, relaxed, undid that and relaxed again, and kept any form that was over 0.04 eV lower with no O–O or metal–metal bond. A wider search can still find lower ones. A sputtered or ALD film isn't made so, and its structure may differ.", "known_errors": "Against PySCF's r²SCAN with all electrons in 11 small molecules, the gradients at In, Ga and Zn were on average 10 to 12% too small with the usual potentials, and 2 to 4% with semicore ones, which free the next s and p shells. With either they were about 4% too small at O, and 3% too large at H. In four cells of amorphous InGaZnO₄, semicore potentials raised In's by 10%, Ga's by 9% and Zn's by 4%. No value here is corrected for that. In five defects' cells with the usual potentials, a cutoff of 600 eV or four k-points moved an element's in r²SCAN by under 1% on average. No larger cell was tried, and no second code has repeated a film.", "lab_check": "Against seven measured couplings of Zn, Ga and O in crystalline oxides and hydroxides, r²SCAN's median miss was 20%, which misses our bar of 15%, LAK's 20% and HSE06's 18%. r²SCAN's were 20 to 26% too small at three Ga, 43% at the one Zn, and up to 17% too large at three O. With semicore potentials, which we tried afterwards, its median miss was 18%. We found none at In or H, or in a film.", "series": "Quadrupole couplings: added H atoms in amorphous In–Ga oxide (In:Ga = 1:5)", "cell": {"name": "cell 7, site 94", "atoms_with_no_defect": "In12 Ga60 O108", "side_Å": 12.94, "film's_density_g/cm³": 5.5}, "charge": "−1", "hydrogen_is": "H on metal", "atoms_within_4_Å_of_the_defect_or_described_below,_by_their_numbers_in_this_cell,_xyz_in_Å": "H 180: 0.00 0.00 0.00; Ga 40: 0.67 0.21 -1.41; Ga 37: 0.38 -1.69 0.84; O 95: -1.11 1.12 1.63; O 178: 1.28 -1.69 -0.99; O 81: -0.35 1.91 -1.40; O 89: -1.53 -1.82 0.59; O 94: 1.29 -0.60 2.03; Ga 29: -1.25 2.29 0.22; O 164: 1.41 2.15 1.18; Ga 70: 0.58 1.13 2.62; O 93: -2.61 0.31 -1.47; Ga 71: -2.95 -0.76 0.00; O 116: 2.55 0.61 -1.61; O 153: -0.05 -0.15 -3.13; Ga 14: -1.89 0.05 -3.16; In 9: 3.05 2.12 -0.05; O 134: 1.28 -3.29 1.19; In 11: 3.44 -1.42 -0.71; Ga 43: -2.39 0.78 2.90; Ga 33: 0.91 -2.96 -2.33; O 159: 3.82 0.04 0.88; O 140: -3.55 -0.13 1.68; O 121: -3.09 2.52 0.05", "about_this_form": ["This form came from a search for H on metal, which usually isn't the lowest at this charge: in r²SCAN a hydroxyl beside a metal–metal bond is often lower."], "nuclei": [{"nucleus": "²H of atom 180", "is": "an H on metal", "neighbours_(and_how_many_O_each_metal_has)": "Ga at 1.58 Å (4 O), Ga at 1.93 Å (4 O); nearest O at 2.26 and 2.34 Å", "C_Q_MHz": {"r²SCAN": 0.068, "LAK": 0.071, "HSE06": 0.069}, "η": {"r²SCAN": 0.5, "LAK": 0.5, "HSE06": 0.5}}, {"nucleus": "¹⁷O of atom 178", "is": "the most changed O within 4 Å", "neighbours_(and_how_many_O_each_metal_has)": "Ga at 1.88 Å (4 O), Ga at 2.04 Å (4 O), Ga at 2.04 Å (4 O), In at 2.19 Å (6 O)", "from_the_defect_Å": 2.34, "in_the_perfect_film": "Ga at 1.86 Å (4 O), Ga at 1.97 Å (4 O), Ga at 2.15 Å (5 O), In at 2.40 Å (6 O)", "moved_from_there_Å": 0.32, "in_the_perfect_film_in_r²SCAN": {"C_Q_MHz": 2.54, "η": 0.93}, "C_Q_MHz": {"r²SCAN": -2.29, "LAK": -2.22, "HSE06": -2.36}, "η": {"r²SCAN": 0.93, "LAK": 0.92, "HSE06": 0.94}}, {"nucleus": "⁷¹Ga of atom 40", "is": "the nearest metal to an H on metal", "neighbours": "O at 1.89, 1.94, 1.97 and 2.04 Å; H at 1.58 Å; nearest metal Ga at 2.96 Å", "from_the_defect_Å": 1.58, "in_the_perfect_film": "O at 1.85, 1.85, 1.86 and 1.89 Å; nearest metal Ga at 2.99 Å", "moved_from_there_Å": 0.28, "in_the_perfect_film_in_r²SCAN": {"C_Q_MHz": 22.1, "η": 0.64}, "C_Q_MHz": {"r²SCAN": -22.2, "LAK": -22.4, "HSE06": -22.8}, "η": {"r²SCAN": 0.72, "LAK": 0.7, "HSE06": 0.7}}], "other_atoms_within_4_Å": {"columns": "the atom (and its neighbours), its distance from the defect in Å, C_Q in MHz in the perfect film in r²SCAN, the same here in r²SCAN, LAK and HSE06, and η here in r²SCAN", "rows": ["Ga 37 (4 O and 1 H, was 5 O) 1.93 28.6 20.1 20.3 20.8 0.13", "O 95 (Ga3) 2.26 4.10 4.98 4.71 5.13 0.77", "O 81 (Ga3) 2.39 6.76 4.81 4.57 4.93 0.70", "O 89 (Ga3) 2.45 6.58 6.29 5.93 6.48 0.77", "O 94 (Ga3) 2.48 5.67 5.85 5.51 6.04 0.71", "Ga 29 (4 O) 2.62 17.5 -12.5 -12.5 -12.8 0.21", "O 164 (In2Ga) 2.83 -5.18 -4.87 -4.57 -5.09 0.89", "Ga 70 (6 O) 2.92 -4.0 4.2 4.2 4.4 0.99", "O 93 (InGa2) 3.01 5.63 6.09 5.83 6.22 0.74", "Ga 71 (4 O) 3.05 17.1 17.2 17.0 17.5 0.69", "O 116 (In3Ga) 3.08 -2.19 -2.94 -2.89 -2.96 0.43", "O 153 (Ga3) 3.13 6.51 6.40 6.13 6.53 0.40", "Ga 14 (4 O) 3.68 9.7 9.5 9.5 9.9 0.32", "In 9 (6 O) 3.71 -281 -267 -266 -282 0.92", "O 134 (Ga3) 3.72 4.79 4.93 4.67 5.10 0.67", "In 11 (6 O) 3.79 127 93 92 100 0.57", "Ga 43 (5 O) 3.84 20.0 23.6 23.6 24.1 0.70", "Ga 33 (4 O) 3.87 12.9 -11.0 -11.0 -11.3 0.87", "O 159 (In2Ga2) 3.92 2.64 -2.65 -2.59 2.70 1.00", "O 140 (Ga3) 3.93 5.62 5.67 5.31 5.87 0.23", "O 121 (InGa2) 3.99 4.55 4.36 4.10 4.50 0.56"]}, "run_times": ["r²SCAN ground state, with core levels and field gradients, in VASP, 2 runs (180 to 181 atoms): 568 to 639 s each on 16 vCPUs (Intel Xeon).", "LAK ground state, with core levels and field gradients, in VASP (181 atoms): 706 s on 16 vCPUs (Intel Xeon).", "HSE06 ground state, with core levels and field gradients, in VASP (181 atoms): 3,225 s on 16 vCPUs (AMD EPYC)."]}